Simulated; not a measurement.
{"film": "amorphous In–Ga–Zn oxide (In:Ga:Zn = 3:1:2)", "defect": "an oxygen vacancy", "method": "Plane-wave PAW DFT in VASP 6.6.1, with the potentials In_d, Ga_d_GW, Zn, O and H, at 450 eV, in a periodic amorphous cell of about 72 metal atoms, made self-consistent at the one k-point (¼, ¼, ¼). Each run begins with a rough one in PBEsol, which in a charged cell gives a BRMIX warning, as it starts from neutral atoms. Every run is a single point at a structure that r²SCAN relaxed in our DFT code, in a cell that a learned potential had quenched. A defect's structure is a minimum from a search about one site. It needn't be the lowest there, nor its charge the stable one. The cell has one defect for about 100 O, and a uniform background cancels any charge. Its O are matched to the perfect film's by the least movement, which also names any vacant site, and a distance from the defect is from the nearest of that site and its H. r²SCAN and LAK are meta-GGAs, and HSE06 is a screened hybrid. A quadrupole coupling, as NMR sees it, is C_Q = eQV_zz/h, where V_zz is the largest principal value in size of the electric field gradient at the nucleus, with the atoms at rest and no spin. η is that tensor's asymmetry, from 0 to 1, and near 1 the sign of C_Q means little. Q is 2.85783 for ²H, −25.58 for ¹⁷O, 772 for ¹¹⁵In, 107 for ⁷¹Ga and 122 for ⁶⁷Zn, in mb (Pyykkö, Mol. Phys. 116, 1328, 2018), the last good to 8%. The cores are frozen, so their polarisation is left out. The atoms described are any H, any hydroxyl's O, the nearest metal to any H on metal and, where electrons are trapped, the nearby metal or pair of metals whose spheres gain most s electrons in r²SCAN. Beside an H, those must also match the metals that hold the electrons in our DFT code. If that leaves no O or no metal, the most changed one is added, which is that within 4 Å whose 1s level the defect moves most, up or down. In, Ga and Zn count as bonded to O within 2.65, 2.35 and 2.5 Å, and to H within 2.45, 2.2 and 2.25, and H to O within 1.3.", "film's_making": "The film is modelled by 7 cubic, periodic and stoichiometric cells of 168 atoms, with no surface and no hydrogen of their own. A learned potential cooled each from a melt, at 10 K/ps from 1,900 to 700 K, at no pressure. 1 more of this film's cells was dropped for beginning to crystallise. r²SCAN relaxed the cells to zero pressure, though a cube keeps a shear stress of about 1 GPa, and aged them: it put a vacancy (neutral, and +2) or a proton at each O, or a hydride beside each metal atom, relaxed, undid that and relaxed again, and kept any form that was over 0.04 eV lower with no O–O or metal–metal bond. A wider search can still find lower ones. A sputtered or ALD film isn't made so, and its structure may differ.", "known_errors": "Against PySCF's r²SCAN with all electrons in 11 small molecules, the gradients at In, Ga and Zn were on average 10 to 12% too small with the usual potentials, and 2 to 4% with semicore ones, which free the next s and p shells. With either they were about 4% too small at O, and 3% too large at H. In four cells of amorphous InGaZnO₄, semicore potentials raised In's by 10%, Ga's by 9% and Zn's by 4%. No value here is corrected for that. In five defects' cells with the usual potentials, a cutoff of 600 eV or four k-points moved an element's in r²SCAN by under 1% on average. No larger cell was tried, and no second code has repeated a film.", "lab_check": "Against seven measured couplings of Zn, Ga and O in crystalline oxides and hydroxides, r²SCAN's median miss was 20%, which misses our bar of 15%, LAK's 20% and HSE06's 18%. r²SCAN's were 20 to 26% too small at three Ga, 43% at the one Zn, and up to 17% too large at three O. With semicore potentials, which we tried afterwards, its median miss was 18%. We found none at In or H, or in a film.", "series": "Quadrupole couplings: oxygen vacancies in amorphous In–Ga–Zn oxide (In:Ga:Zn = 3:1:2)", "cell": {"name": "cell 5, site 79", "atoms_with_no_defect": "In36 Ga12 Zn24 O96", "side_Å": 13.01, "film's_density_g/cm³": 6.19}, "charge": "+2", "metals_about_the_vacant_site_in_the_perfect_film": "InZn3", "atoms_within_4_Å_of_the_defect_or_described_below,_by_their_numbers_in_this_cell,_xyz_in_Å": "the vacant site: 0.00 0.00 0.00; Zn 69: 0.25 -1.59 1.50; In 8: -1.72 1.12 1.05; O 159: -0.06 -2.45 -0.41; Zn 65: -0.98 -1.46 -1.79; Zn 61: 1.71 1.42 1.24; O 83: -0.06 1.54 2.24; O 147: 1.87 -0.59 1.99; O 137: -1.77 0.27 -2.21; O 132: 1.18 2.61 -0.22; O 143: -1.50 -1.10 2.20; O 154: -1.81 2.87 -0.08; Zn 62: 3.25 0.10 -1.09; O 139: -3.42 0.26 0.25; Ga 45: -0.28 3.36 -0.98; O 110: 3.02 -1.72 -0.51; O 161: 0.42 -1.76 -3.14; Ga 41: -3.40 -0.20 -1.53; In 11: 1.78 -2.76 -1.81; O 148: 2.51 0.86 -2.69; O 74: 3.62 1.45 0.25; O 153: 1.26 -3.28 1.71; O 88: -3.00 -2.09 -1.53", "nuclei": [{"nucleus": "¹⁷O of atom 159", "is": "the most changed O within 4 Å", "neighbours_(and_how_many_O_each_metal_has)": "Zn at 1.93 Å (4 O), Zn at 2.11 Å (4 O), In at 2.18 Å (5 O), In at 2.33 Å (5 O)", "from_the_defect_Å": 2.49, "in_the_perfect_film": "Zn at 2.02 Å (4 O), In at 2.10 Å (5 O), In at 2.17 Å (5 O), Zn at 2.39 Å (5 O)", "moved_from_there_Å": 0.42, "in_the_perfect_film_in_r²SCAN": {"C_Q_MHz": 4.36, "η": 0.75}, "C_Q_MHz": {"r²SCAN": 2.43, "LAK": 2.36, "HSE06": 2.56}, "η": {"r²SCAN": 0.71, "LAK": 0.64, "HSE06": 0.78}}, {"nucleus": "¹¹⁵In of atom 8", "is": "the most changed metal within 4 Å", "neighbours": "O at 2.06, 2.08, 2.08, 2.19 and 2.52 Å; nearest metal In at 3.01 Å", "from_the_defect_Å": 2.3, "in_the_perfect_film": "O at 2.09, 2.10, 2.11, 2.18 and 2.34 Å; nearest metal In at 3.04 Å", "moved_from_there_Å": 0.24, "in_the_perfect_film_in_r²SCAN": {"C_Q_MHz": 172, "η": 0.9}, "C_Q_MHz": {"r²SCAN": 362, "LAK": 356, "HSE06": 384}, "η": {"r²SCAN": 0.7, "LAK": 0.71, "HSE06": 0.71}}], "other_atoms_within_4_Å": {"columns": "the atom (and its neighbours), its distance from the defect in Å, C_Q in MHz in the perfect film in r²SCAN, the same here in r²SCAN, LAK and HSE06, and η here in r²SCAN", "rows": ["Zn 69 (4 O, was 5 O) 2.20 -18.2 25.3 25.9 25.7 0.56", "Zn 65 (4 O) 2.51 32.1 35.4 36.0 35.6 0.44", "Zn 61 (5 O, was 6 O) 2.54 14.7 27.4 28.1 27.5 0.34", "O 83 (In3Zn) 2.72 -3.08 -4.24 -4.09 -4.44 0.59", "O 147 (InGaZn2) 2.79 2.71 2.34 2.21 2.45 0.55", "O 137 (InGaZn) 2.84 5.61 4.75 4.41 4.99 0.39", "O 132 (InGaZn) 2.87 5.38 5.64 5.21 5.85 0.54", "O 143 (In3Zn, was In2Zn) 2.89 4.49 3.69 3.42 3.88 0.59", "O 154 (In2Ga) 3.39 4.62 5.10 4.71 5.35 0.17", "Zn 62 (4 O) 3.43 26.8 25.6 26.2 26.4 0.26", "O 139 (In2Ga) 3.44 5.63 5.84 5.38 6.12 0.37", "Ga 45 (4 O) 3.51 15.5 12.5 12.4 13.0 0.79", "O 110 (In2Zn) 3.52 5.47 5.46 5.11 5.69 0.28", "O 161 (In3Zn) 3.63 1.60 1.44 1.32 1.57 0.76", "Ga 41 (4 O) 3.74 -9.4 16.5 16.5 17.2 0.77", "In 11 (5 O) 3.75 -139 233 231 246 0.28", "O 148 (InGaZn) 3.78 4.45 4.69 4.44 4.80 0.32", "O 74 (In2Zn2) 3.90 3.37 2.94 2.76 3.10 0.86", "O 153 (In2GaZn) 3.91 2.96 2.66 2.50 2.79 0.10", "O 88 (GaZn3, was GaZn2) 3.96 5.07 5.30 4.92 5.50 0.18"]}, "run_times": ["r²SCAN ground state, with core levels and field gradients, in VASP, 2 runs (167 to 168 atoms): 627 to 706 s each on 16 vCPUs (AMD EPYC).", "LAK ground state, with core levels and field gradients, in VASP (167 atoms): 725 s on 16 vCPUs (AMD EPYC).", "HSE06 ground state, with core levels and field gradients, in VASP (167 atoms): 3,038 s on 16 vCPUs (Intel Xeon)."]}